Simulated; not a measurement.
{"formula": "RbMnOSe", "space_group": "Pmmn", "property": "electric field gradients and quadrupole couplings", "method": {"name": "r²SCAN", "program": "dft", "known_error": "In our tests on 74 crystals, none a known magnet or with a U, 83 quadrupole couplings lay typically 10% from the measured ones, but small ones can be far off, and in four salts with nearly degenerate d orbitals Fe's Mössbauer splittings were mostly 1.6 to 3 times too large."}, "notes": ["The gradients are those of the magnetic state, whose order, uneven filling of the orbitals or slight distortion can give a site a gradient or an asymmetry that the structure's symmetry forbids.", "The remaining notes are on the crystal's structure and ground state.", "Without a U, r²SCAN can turn an insulating sulfide or selenide with moments into a metal, as r²SCAN did GaV₄S₈ in our tests, though most such metals had no gap in HSE06 either.", "r²SCAN can give a metal moments that are too large, or that the real one lacks, and can choose the wrong order."], "caution": "Some of these results are doubtful; see the notes after them.", "structure": {"origin_choice": 2, "cell": {"a": 5.635, "b": 5.8, "c": 10.985}, "sites": [["Rb", "2a", 0.25, 0.25, 0.0698], ["Rb", "2b", 0.25, 0.75, 0.27], ["Mn", "4e", 0.25, 0.0007, 0.5473], ["O", "4f", 0.5019, 0.25, 0.5037], ["Se", "4e", 0.25, 0.511, 0.7897]], "relaxed_in": "r²SCAN", "starting_structure": "a calculated one from the Open Quantum Materials Database"}, "values": {"sites": null}, "ground_state": {"method": "r²SCAN", "program": "dft", "energy_above_hull_meV_per_atom": 176, "magnetic_order": "antiferromagnetic"}, "notes_on_the_results": {"notes": ["The gradients are for atoms at rest. Vzz is the tensor's principal value of largest size, in 10²¹ V/m², and η its asymmetry. C_Q is the size of eQVzz/h, for ⁵⁵Mn, which has spin 5/2 and Q = +330 mb (Stone, IAEA, INDC(NDS)-0833, 2021). A site's number counts its element's sites in the structure's order. None is given as a value, since a gradient at Mn didn't settle.", "The gradient at Mn didn't settle, since its Vzz of about +3.58 changes by 0.90 on a coarser mesh of k-points.", "Vzz at other sites: Rb1 +4.04, Rb2 −10.6, O −6.09, Se +44.2.", "At another element's site that isn't called unsure, a coarser mesh of k-points may change the gradient by up to a quarter, or by 0.04 × 10²¹ V/m² where it is small.", "The remaining notes are on the crystal's structure and ground state.", "The crystal's relaxation began in space group P2_1/m with 16 atoms in the primitive cell, and ended within 0.03 Å of the higher symmetry of space group Pmmn."]}, "run_times": {"this_property": ["r²SCAN single point with electric field gradients, 2 runs (16 atoms, spin-polarised): 81 s (280 k-points) and 4.3 min (504 k-points) on 16 vCPUs."]}}